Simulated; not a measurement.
{"film": "amorphous TiSi₂O₆", "guest": "Y", "charge": "+3", "method": "Plane-wave PAW DFT in our DFT code, at Γ, in fixed periodic cells with one added atom of the guest. Many starts were proposed by a learned potential, and r²SCAN found every structure here, with a cutoff of 330 eV, coarse grids and a held total spin. Energies are single points at those structures, with a free spin and the program's search for lower electronic states, in r²SCAN, r²SCAN+rVV10 and PBEsol at 570 eV, and in HSE06 and DD-PBE0 at 510 eV. (The cutoffs are smooth, and the program's warnings quote their upper ends, 10% higher.) Another method may prefer another site, spin or path than r²SCAN's. DD-PBE0 is PBE0 with 1/ε∞ of exact exchange, here 0.37. A full shell with a wide gap was tested for a magnetic state only in r²SCAN. There is no spin–orbit coupling, and no thermal or zero-point term. A cell's highest filled and lowest empty Kohn–Sham levels are given where they lie at the guest, shifted for its images, which can put them outside the gap.", "cells": "The film is modelled by 5 periodic cells, with no surface, which were chosen from 8 for a low energy and a wide gap. They were quenched from the melt, with springs to keep hot anions from pairing: 3 by the learned potential NEP89, under 1 GPa, at a median of about 10 K/ps and 2 by the learned potential PET-MAD-S 1.6 at a median of about 300 K/ps. The learned potential PET-MAD-S 1.6 then annealed each briefly and kept whichever of 210 or more local disturbances lowered it, and r²SCAN+rVV10 relaxed it to zero stress. This record uses 2 of them.", "check_against_measurements": "This film and charge haven't been checked. In the method's main check, which it missed, singly charged ions' barriers in SiO₂ and As₂Se₃ were about a quarter too low. Six looser comparisons were from 56% too low to 31% too high, and four disputed or doubtful measurements were missed by factors of 2 to 9.", "known_errors": "Cells' barriers scatter by a median 21% of their mean. A missed chain leaves a barrier too high, and a missed site too low. Searched twice as hard from another seed, 11 barriers under 2.8 eV moved by a mean of 7% (37% at worst). Higher ones are usually too high: 11 moved by a mean of 12% (39% at worst), mostly downwards. The RPA, at r²SCAN's structures, differed from 113 full shells' barriers by a mean of 4%, and VASP's r²SCAN from 14 barriers by 1%. In cells four times as large, 9 barriers at charge +1 moved by a mean of 1.4%, and 3 other saddles weren't found again. Real films have rarer and deeper traps, and other defects, than a few small cells do.", "film_alone": {"atoms_in_a_cell": {"O": 72, "Si": 24, "Ti": 12}, "density_g_per_cm3": 2.47, "r²SCAN_permittivity_at_Γ_as_a_median_of_three_cells": {"static": 5.7, "optical": 2.7}, "gap_at_Γ_eV": {"r²SCAN": 3.78, "r²SCAN+rVV10": 3.78, "PBEsol": 3.38, "HSE06": 5.08, "DD-PBE0": 7.1}}, "definitions": "A cell's barrier is the highest top on the lowest chain of hops found that takes the guest from its lowest site to a site at least 10 Å away, and counts from the lowest site. The search, in r²SCAN, pulled the guest from the low sites in many directions, ran elastic bands between some of them, converged the saddles that mattered, and relaxed to both sides of each. The other methods were run only at the first site and r²SCAN's one or two highest tops, so they can miss their own highest. It's that atom's own barrier, with no field and no other defect. The charge is the whole cell's, and the barrier has no correction for its images. The film's strain energy is that of its atoms as they stand, with the guest taken away, over the untouched film. Its lasting change compares the last site with the first, each emptied and relaxed. Two of the film's atoms count as bonded up to 0.33 Å over their covalent radii's sum, unless both are Si, Ge, B or P and they share two or more N, O or C neighbours. A bond is listed as broken or made only if their distance also changes by over 0.5 Å, and a metal's contacts with metals, Si or Ge aren't listed.", "this_charge's_mean_energy_over_the_stablest_at_mid-gap_eV": {"r²SCAN": 0.0, "HSE06": 0.0}, "mean_barrier_eV": {"r²SCAN": 2.26, "r²SCAN+rVV10": 2.27, "PBEsol": 2.09, "HSE06": 2.24, "DD-PBE0": 2.33}, "methods_spread_percent_of_r²SCAN's": 11, "methods_agree_on_the_cells'_order": true, "rates": {"about": "log₁₀ of the rate a second of such a move, from each method's mean barrier, with an assumed prefactor of 10¹³ a second, no field, and the film and the charge unchanged. An error of 0.2 eV is 1.5 powers of ten at 400 °C.", "100 °C": {"r²SCAN": -17.5, "r²SCAN+rVV10": -17.7, "PBEsol": -15.2, "HSE06": -17.3, "DD-PBE0": -18.5, "r²SCAN's_slowest_and_fastest_cells": [-24.4, -10.8]}, "400 °C": {"r²SCAN": -3.9, "r²SCAN+rVV10": -4.0, "PBEsol": -2.6, "HSE06": -3.8, "DD-PBE0": -4.4, "r²SCAN's_slowest_and_fastest_cells": [-7.7, -0.2]}}, "by_cell": {"cell 1": {"search": "3 paths that a learned potential proposed, 388 pulls and 19 bands met 131 sites and 35 converged saddles, in 12,817 force calls, of which the last 3,730 gained little or nothing.", "barrier_eV": {"r²SCAN": 2.77, "r²SCAN+rVV10": 2.78, "PBEsol": 2.5, "HSE06": 2.72, "DD-PBE0": 2.84}, "r²SCAN": {"lowest_site": {"film's_bonds_changed": {"broken": {"Ti–O": 2}, "made": {"Ti–O": 4}}, "neighbours_Å": "O 2.07, O 2.31, O 2.32, O 2.42, O 2.60, O 2.64, O 2.69", "guest's_Bader_charge_e": 2.32, "cell's_moment_μB": 0, "highest_filled_level": {"over_the_film's_valence_edge_eV": -1.57, "share_on_the_guest": 0.02}, "film's_strain_energy_eV": 4.83, "atoms_within_3.6_Å_of_the_guest_xyz": "O -1.81 -0.98 0.19; O 1.56 0.76 1.52; O 0.98 -0.77 -1.96; O 0.33 -1.22 2.07; O 0.48 -2.54 -0.28; O -1.85 1.68 -0.85; O 1.13 1.82 -1.63; Si 0.55 -2.36 -1.87; O -1.64 -0.01 -2.79; Si 1.24 -0.22 3.03; Ti 0.25 -3.05 1.51; Ti 1.50 0.64 -3.06; Si -3.32 -0.94 0.74; Si -2.93 1.98 0.43; Si -2.11 1.51 -2.48"}, "highest_top": {"distance_from_the_lowest_site_Å": 8.2, "film's_bonds_changed_since_then": {"broken": {"Ti–O": 4}, "made": {"Ti–O": 3}}, "neighbours_Å": "O 2.20, O 2.24, O 2.29, O 2.32, O 2.38, O 2.77, O 3.03", "guest's_Bader_charge_e": 2.3, "cell's_moment_μB": 0, "film's_strain_energy_eV": 4.28, "atoms_within_3.6_Å_of_the_guest_xyz": "O -1.74 -0.49 1.25; O -0.31 1.13 -1.91; O 0.53 -1.40 1.73; O -1.73 -0.82 -1.30; O 2.19 0.26 0.89; Si -0.90 -0.34 -2.59; O 0.43 -1.27 -2.43; Si -0.95 -1.25 2.48; Si 2.17 -1.16 1.76; O -2.48 1.62 -0.63; Ti -3.21 0.01 -0.10; Si -1.43 2.38 -1.63"}, "hops": [{"top_eV": 1.64, "neighbours_at_the_top_Å": "O 2.04, O 2.24, O 2.32, O 2.40, O 2.67, O 2.72", "next_site_eV": 1.11, "neighbours_there_Å": "O 2.02, O 2.29, O 2.46, O 2.49, O 2.51, O 2.67, O 2.82, O 2.87", "guest_moves_Å": 0.1, "film's_largest_move_Å": 1.7, "lesser_sites_passed": 4}, {"top_eV": 2.36, "neighbours_at_the_top_Å": "O 2.03, O 2.09, O 2.21, O 2.36, O 2.64, O 2.94", "next_site_eV": 1.3, "neighbours_there_Å": "O 2.06, O 2.10, O 2.20, O 2.35, O 2.38, O 2.47", "guest_moves_Å": 3.3, "film's_largest_move_Å": 1.3}, {"top_eV": 1.57, "neighbours_at_the_top_Å": "O 2.08, O 2.21, O 2.24, O 2.28, O 2.42, O 2.54, O 2.54", "next_site_eV": 1.18, "neighbours_there_Å": "O 2.07, O 2.21, O 2.22, O 2.38, O 2.40, O 2.44, O 2.61", "guest_moves_Å": 0.4, "film's_largest_move_Å": 1.1}, {"top_eV": 2.61, "neighbours_at_the_top_Å": "O 2.13, O 2.17, O 2.31, O 2.34, O 2.64, O 2.83, O 2.95", "next_site_eV": 1.28, "neighbours_there_Å": "O 2.29, O 2.31, O 2.35, O 2.38, O 2.48, O 2.52, O 2.66, O 3.15", "guest_moves_Å": 3.0, "film's_largest_move_Å": 1.5, "lesser_sites_passed": 2}, {"top_eV": 2.62, "neighbours_at_the_top_Å": "O 2.14, O 2.27, O 2.29, O 2.33, O 2.35", "next_site_eV": 2.13, "neighbours_there_Å": "O 2.22, O 2.32, O 2.39, O 2.43, O 2.47, O 2.47, O 2.71", "guest_moves_Å": 3.0, "film's_largest_move_Å": 1.1, "lesser_sites_passed": 1}, {"top_eV": 2.77, "neighbours_at_the_top_Å": "O 2.20, O 2.24, O 2.29, O 2.32, O 2.38, O 2.77, O 3.03", "next_site_eV": 0.89, "neighbours_there_Å": "O 2.14, O 2.20, O 2.32, O 2.37, O 2.40", "guest_moves_Å": 3.9, "film's_largest_move_Å": 0.9, "lesser_sites_passed": 2}], "film's_bonds_changed_at_the_end": {"broken": {"Ti–O": 4}, "made": {"Ti–O": 3}}, "lasting_change_in_the_film_eV": 0.02}}, "cell 2": {"search": "197 pulls and 8 bands met 84 sites and 15 converged saddles, in 6,867 force calls, of which the last 3,903 gained little or nothing.", "barrier_eV": {"r²SCAN": 1.76, "r²SCAN+rVV10": 1.76, "PBEsol": 1.68, "HSE06": 1.76, "DD-PBE0": 1.81}, "r²SCAN": {"lowest_site": {"film's_bonds_changed": {"made": {"Ti–O": 3}}, "neighbours_Å": "O 2.20, O 2.29, O 2.32, O 2.37, O 2.37, O 2.44", "guest's_Bader_charge_e": 2.3, "cell's_moment_μB": 0, "film's_strain_energy_eV": 4.46, "atoms_within_3.6_Å_of_the_guest_xyz": "O -0.15 -0.90 2.00; O -2.00 -1.07 0.32; O -0.16 -2.06 -1.06; O 0.08 2.28 -0.61; O 0.13 1.61 1.73; O 1.86 -0.62 -1.45; Si -1.75 -1.32 1.94; Si 1.27 -2.14 -1.80; Si -0.17 2.97 0.90; Ti 1.14 0.48 2.91; O 2.52 -0.23 2.04; Ti -2.06 -2.37 -1.23"}, "highest_top": {"distance_from_the_lowest_site_Å": 7.0, "film's_bonds_changed_since_then": {"broken": {"Ti–O": 2}, "made": {"Ti–O": 1}}, "neighbours_Å": "O 2.24, O 2.28, O 2.30, O 2.36, O 2.44, O 2.53, O 3.04", "guest's_Bader_charge_e": 2.3, "cell's_moment_μB": 0, "film's_strain_energy_eV": 4.64, "atoms_within_3.6_Å_of_the_guest_xyz": "O 0.90 1.82 0.95; O -1.64 -0.13 -1.57; O -0.77 -1.87 1.09; O -1.24 2.00 -0.11; O 2.36 -0.22 0.59; O 0.93 -2.24 -0.72; Si -0.48 2.71 1.17; Si -0.42 -2.96 -0.13; O -1.52 -0.13 2.63; Ti 2.66 1.56 0.34; Si -1.56 -1.57 -2.43; O 2.58 1.44 -1.49; Ti -2.86 1.36 -1.01; Ti 2.71 -1.99 0.16; O -1.56 -2.74 -1.27; Si -1.59 -1.76 2.54; O -0.10 -1.63 -3.14"}, "hops": [{"top_eV": 0.9, "neighbours_at_the_top_Å": "O 2.17, O 2.35, O 2.36, O 2.44, O 2.73, O 2.73, O 3.07", "next_site_eV": 0.63, "neighbours_there_Å": "O 2.22, O 2.34, O 2.48, O 2.49, O 2.50, O 2.54, O 2.71", "guest_moves_Å": 2.6, "film's_largest_move_Å": 0.5}, {"top_eV": 1.26, "top_is": "the highest point of a pull or a band, as no saddle converged", "neighbours_at_the_top_Å": "O 2.21, O 2.26, O 2.31, O 2.39, O 2.65, O 2.79", "next_site_eV": 0.21, "neighbours_there_Å": "O 2.27, O 2.29, O 2.30, O 2.36, O 2.42", "guest_moves_Å": 3.2, "film's_largest_move_Å": 1.0}, {"top_eV": 1.76, "neighbours_at_the_top_Å": "O 2.24, O 2.28, O 2.30, O 2.36, O 2.44, O 2.53, O 3.04", "next_site_eV": 1.43, "neighbours_there_Å": "O 2.28, O 2.28, O 2.28, O 2.32, O 2.47, O 2.49, O 2.59", "guest_moves_Å": 3.9, "film's_largest_move_Å": 1.2, "lesser_sites_passed": 3}, {"top_eV": 1.75, "neighbours_at_the_top_Å": "O 2.22, O 2.23, O 2.24, O 2.26, O 2.35, O 2.61", "next_site_eV": 0.6, "neighbours_there_Å": "O 2.27, O 2.30, O 2.31, O 2.51, O 2.54, O 2.59, O 2.69, O 2.95, O 3.01", "guest_moves_Å": 2.4, "film's_largest_move_Å": 0.6}, {"top_eV": 0.82, "neighbours_at_the_top_Å": "O 2.27, O 2.32, O 2.49, O 2.66, O 2.68, O 2.71, O 2.75, O 2.81, O 2.85, O 3.04", "next_site_eV": 0.62, "neighbours_there_Å": "O 2.25, O 2.29, O 2.37, O 2.49, O 2.50, O 2.58, O 2.90, O 2.95", "guest_moves_Å": 1.0, "film's_largest_move_Å": 0.5}, {"top_eV": 1.54, "neighbours_at_the_top_Å": "O 2.23, O 2.32, O 2.32, O 2.34, O 2.38, O 2.40", "next_site_eV": 1.46, "neighbours_there_Å": "O 2.24, O 2.36, O 2.37, O 2.40, O 2.42, O 2.42, O 2.64", "guest_moves_Å": 2.5, "film's_largest_move_Å": 1.3, "lesser_sites_passed": 1}], "film's_bonds_changed_at_the_end": {"broken": {"Ti–O": 3}}, "lasting_change_in_the_film_eV": 0.0}}}, "run_times": ["further relaxations at one charge, in r²SCAN at the searches' cutoff, in our DFT code, 2 runs (109 atoms): 73 to 90 s each on one H100.", "a stretch of the search for hops, in r²SCAN at the searches' cutoff, in our DFT code, 4 runs (109 atoms): 376 to 764 s each on one H100.", "searches for saddles and their ends with a learned potential, and not DFT, 2 runs (109 atoms): 404 to 513 s each on one shared H100.", "saddles from proposed paths, in r²SCAN at the searches' cutoff, in our DFT code (109 atoms): 71 s on one H100.", "bands that could complete a lower chain, in r²SCAN at the searches' cutoff, in our DFT code, 3 runs (109 atoms): 26 to 46 s each on one H100.", "single points in r²SCAN, with the search for lower states, in our DFT code, 7 runs (108 to 109 atoms): 223 to 569 s each on 8 vCPUs (AMD EPYC 9755).", "single points in r²SCAN, then r²SCAN+rVV10, then PBEsol, with the search for lower states, in our DFT code, 6 runs (109 atoms): 130 to 242 s each on 8 vCPUs (AMD EPYC 9755).", "single points in HSE06, then DD-PBE0, with the search for lower states, in our DFT code, 6 runs (109 atoms): 16 to 22 s each on one H100.", "relaxations of the film with the guest taken out, in r²SCAN at the searches' cutoff, in our DFT code, 2 runs (108 atoms): 308 to 431 s each on 4 vCPUs (AMD EPYC 9755)."]}